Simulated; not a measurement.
{"formula": "Fe4Ni15Si", "space_group": "P4/mmm", "property": "magnetic ground state among collinear orders", "method": {"name": "r²SCAN", "program": "dft", "known_error": "On metals of V to Ni other than oxides and halides in our tests, it told rightly whether a magnet has a net moment or is an antiferromagnet in 82 of 96, made strong magnets' net moments 14% too large on average, and gave moments to 13 of 22 that have no magnetic order. Its competing phases and elements may have used any of our builds. Put on one zero, their energies agreed within 0.13 meV per atom in nine of ten, but about one magnetic run in fifty ended in another state."}, "notes": ["The moments are spins alone, and a site's is that within a sphere whose radius is about 0.4 of its atom's shortest bond.", "A label such as Fe1 counts that element's sites, in the structure's order.", "Moments that are too large can reverse the polarisation's sign, as they do in iron.", "r²SCAN puts the magnetic metals Cr, Fe and Co too low in energy beside many of their compounds, so one that has been made can seem unstable, most of all where that element is among its competing phases.", "In our tests r²SCAN made most magnetic metals' net moments too large, a few by over half. A weak moment can be several times too large, and even a large one may not be real."], "caution": "Some of these results are doubtful; see the notes after them.", "structure": {"cell": {"a": 3.509, "c": 17.495}, "sites": [["Fe", "2g", 0, 0, 0.1986], ["Fe", "2g", 0, 0, 0.3993], ["Ni", "1c", 0.5, 0.5, 0], ["Ni", "2e", 0, 0.5, 0.5], ["Ni", "2h", 0.5, 0.5, 0.1981], ["Ni", "2h", 0.5, 0.5, 0.3994], ["Ni", "4i", 0, 0.5, 0.0978], ["Ni", "4i", 0, 0.5, 0.2988], ["Si", "1a", 0, 0, 0]], "relaxed_in": "r²SCAN", "starting_structure": "a calculated one from the Alexandria database"}, "values": {"magnetic_order": "ferromagnetic", "kind_of_order_is_decided_in_this_method": false, "net_moment_μB_per_formula_unit": 22.11, "magnetisation_T": 1.2, "site_moments_μB": {"Fe1": 3.22, "Fe2": 3.19, "Ni1": 0.39, "Ni2": 0.81, "Ni3": 0.78, "Ni4": 0.8, "Ni5": 0.55, "Ni6": 0.81}, "spin_polarisation_at_fermi_level_percent": -54, "list_of_orders": [{"order": "parallel spins", "energy_meV_per_magnetic_atom": 0}, {"order": "spins opposed in none of the Fe1–Fe1 pairs at 3.51 Å, none of the Fe2–Fe2 pairs at 3.51 Å, none of the Fe1–Fe2 pairs at 3.51 Å and all of the Fe1–Fe1 pairs at 6.95 Å", "energy_meV_per_magnetic_atom": 4.3}, {"order": "spins opposed in none of the Fe1–Fe1 pairs at 3.51 Å, 1/5 of the Fe2–Fe2 pairs at 3.51 Å, none of the Fe1–Fe2 pairs at 3.51 Å and none of the Fe1–Fe1 pairs at 6.95 Å", "energy_meV_per_magnetic_atom": 27}, {"order": "spins opposed in all of the Fe1–Fe1 pairs at 3.51 Å, 4/5 of the Fe2–Fe2 pairs at 3.51 Å, none of the Fe1–Fe2 pairs at 3.51 Å and none of the Fe1–Fe1 pairs at 6.95 Å", "energy_meV_per_magnetic_atom": 99}]}, "ground_state": {"method": "r²SCAN", "program": "dft", "energy_above_hull_meV_per_atom": 9}, "notes_on_the_results": {"notes": ["By their coarse meshes of k-points, the list's energies can be several meV off.", "The polarisation is averaged over about 0.1 eV, and is negative since it favours the minority spin.", "The magnetic order is undecided, since the lowest states are too close to rank with confidence. One of them has opposed spins and no net moment, and the values are for another.", "This is the lowest state found from 27 collinear starts. The list's distances and energies, per magnetic atom, are from rougher runs with fewer k-points, on the structure relaxed from parallel spins. With the two compared states relaxed and with the full k-points, the best other state lies 3.1 meV per magnetic atom higher. The list leaves out further states, from +29 up. The atoms that count as magnetic here are all of the Fe and 93% of the Ni."]}}